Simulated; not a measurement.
{"formula": "Be2TeS", "space_group": "I-42d", "property": "piezoelectric response", "method": {"name": "r²SCAN, from the Berry phases and stresses of strained cells, the Born charges and the vibrations at Γ, at 0 K", "program": "dft", "known_error": "In our tests of r²SCAN on three crystals like wurtzite, d₃₃ was 2 to 20% from the measured one, and a soft crystal's coefficients, or those whose electrons' and atoms' parts largely cancel, can be much further off."}, "notes": ["The coefficients are the independent ones of one domain, in Voigt's notation, with x along a and y in the plane of a and b. e is for a held strain, and d for a free crystal. Both change sign in the inverted crystal.", "The values leave out spin–orbit coupling.", "The remaining notes are on the crystal's structure and ground state.", "The gap in r²SCAN is typically 20 to 30% too narrow, by our tests.", "With spin–orbit coupling a gap in r²SCAN is usually too narrow, so it needn't be nearer the real one than the gap without."], "structure": {"cell": {"a": 5.266, "c": 10.492}, "sites": [["Be", "8d", 0.2965, 0.25, 0.125], ["Te", "4a", 0, 0, 0], ["S", "4b", 0, 0, 0.5]], "relaxed_in": "r²SCAN", "starting_structure": "a calculated one from the Alexandria database"}, "values": {"largest_longitudinal_e_C_per_m2": 0.31, "largest_longitudinal_d_pC_per_N": 2.3, "largest_shear_d_pC_per_N": 4.0, "size_of_hydrostatic_d_pC_per_N": 0.0, "largest_longitudinal_g_mV_m_per_N": 31.8, "largest_thickness_coupling_k2_percent": 0.8, "largest_shear_thickness_coupling_k2_percent": 1.5, "largest_clamped_film_e31f_C_per_m2": 0.27, "largest_harvesting_figure_GPa": 1.0, "e_C_per_m2": {"e14": 0.27, "e36": 0.26}, "d_pC_per_N": {"d14": 4.0, "d36": 3.9}, "elastic_constants_GPa": {"C11": 128, "C12": 47.8, "C13": 49.5, "C33": 128, "C44": 68.0, "C66": 66.4}}, "ground_state": {"method": "r²SCAN", "program": "dft", "energy_above_hull_meV_per_atom": 72, "magnetic_order": "none"}, "notes_on_the_results": {"notes": ["The longitudinal e is largest in size along (x, y, z) = (0.58, 0.58, 0.58), at +0.31 C/m². Of that, +0.72 comes from the electrons with the atoms held, and −0.41 from the atoms' shifts, to which the vibration at 506 cm⁻¹ (80% Be and 19% S, by kinetic energy) gives −0.26.", "A plate's most nearly longitudinal thickness vibration has a coupling k² of up to 0.8%, with the plate's normal along (x, y, z) = (0.58, 0.58, 0.57). Along it, the static permittivity with the cell held is 8.1, and the stiffness against stretching is 165 GPa. A shear thickness vibration's k² is up to 1.5%, with the normal along the lattice's [110]. Its motion is along (x, y, z) = (0.00, 0.00, 1.00), with an e of 0.27 C/m² in size and a stiffness at zero field of 68.0 GPa. The static permittivity along that normal is 8.1.", "In a film that its substrate holds in the plane, the transverse coefficient e₃₁,f, which is the charge on its faces for a stretch in the plane, is up to 0.27 C/m² in size, with the film's normal along a. With that normal, e₃₁,f is −0.27 C/m² for a stretch along (x, y, z) = (0.00, 0.71, −0.71), against +0.27 for one across that. Of the −0.27, −0.63 comes from the electrons with the atoms held, and +0.36 from the atoms' shifts, to which the vibration at 506 cm⁻¹ (80% Be and 19% S, by kinetic energy) gives +0.33. The harvesting figure e₃₁,f²/ε is up to 1.0 GPa, with the normal along a, where the film's relative permittivity is 8.1.", "In size, the largest longitudinal d is 2.3 pC/N, along (x, y, z) = (0.58, 0.58, 0.58). The largest voltage coefficient g of a plate with electrodes on its faces, which is d over the free crystal's permittivity, both along its normal, is 31.8 mV m/N, along (x, y, z) = (0.58, 0.58, 0.58). The largest shear coefficient of any cut is 4.0 pC/N in size, with the field along a, and the shear in the plane normal to the field. The crystal isn't polar, so an equal pressure on all sides gives no polarisation."]}, "run_times": {"this_property": ["r²SCAN DFPT Γ-point phonons, permittivity and Born charges with their ground state (8 atoms, 5×5×5 k-mesh, further k-points of its own for the field's response): 18 s on 16 vCPUs (AMD EPYC).", "r²SCAN single point with Berry-phase polarisation, 5 runs (8 atoms, 5×5×5 k-mesh): 8 to 12 s each on 4 vCPUs (AMD EPYC), summing to 49 s.", "Together these used 8.1 vCPU-minutes."]}}